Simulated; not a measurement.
{"material": "amorphous SiO₂/largely crystalline HfO₂ with an oxide layer of Y, at 3.6×10¹⁴ cations/cm²", "family": "thinner and thicker dipole layers between amorphous silica and largely crystalline hafnia", "design": {"dopant": "Y", "codopant": null, "share": 50, "cations": 4}, "added_cations_1e14_per_cm2": {"Y": 3.63}, "method": "Learned potentials made this structure. NEP89 quenched the two films, and PET-MAD relaxed them, and then, with every mass set to 25 u, melted the middle of the stack at 5000 K, held it at 3200 K for 4.5 ps, cooled it to 1400 K in 9 ps and then to 100 K, and relaxed it. r²SCAN at 500 eV (PAW, Γ point, dipole correction) then relaxed it for up to 12 steps, towards 0.12 eV/Å. Atoms tagged 0 stayed where the potentials put them, and those tagged 2 moved as one body. The undoped stacks' and crystalline oxides' values were calculated beforehand in the DFT code, with the same PAW files. A threshold shift is the vacuum step of a blank, which is the same stack with a layer of HfO₂, less this stack's. The blank's layer has as many cations as this one. What HSE06 adds to the blank is taken from a blank with eight. No cell was tested for whether bonds still join the silica to the hafnia.", "check_against_measurements": "At this dose the method failed its check. With La, Al and Y, mean shifts from the blank were 0.165 V off, where predicting no shift gives 0.166, though the three came out in the measured order. From the stack with no layer, which wasn't the check's zero, they were 0.05 V off. The measured values were interpolated or scaled from other doses, and the other elements and quantities are unchecked at this one. Measured with Y alone, in other stacks: −0.14 V for 0.1 nm of its oxide, and −0.22 V for 0.7 nm (Zheng et al., IEEE Transactions on Electron Devices, 2022).", "limits": "There is no silicon channel, gate metal or fixed charge, and the layer was put at the interface by hand. The potentials have no explicit long-range electrostatics. PET-MAD's energies favour large dipoles more than r²SCAN's do, so it probably exaggerates differences between layers. The slab's free faces can set its gap. The melt's height is fixed by an assumed volume for each oxide, which the added thickness mostly repeats.", "note": "This is one small glass. Its step scatters from glass to glass by 0.6 to 1.2 V, depending on the layer, so only the mean of many is a prediction. A state's shares are as the DFT code divides it among the atoms, and another division would give other shares.", "zero_of_the_shifts": "The blank only adds HfO₂ to HfO₂, which should shift nothing, yet its vacuum step lies 0.21 ± 0.05 V from that of the stack with no layer, for an unknown cause. So the zero of these shifts is unsure by about that much, and those from the blank were mostly more negative than the measured ones. This layer's mean shift is negative from the blank and positive from the stack with no layer, so the calculation doesn't show which way it moves a threshold.", "threshold_shift_of_all_cells_V": {"mean": -0.165, "standard_error": 0.071, "cells": 128, "mean_from_the_stack_with_no_layer": 0.048}, "r2SCAN": {"vacuum_step_hafnia_less_silica_eV": -2.703, "slab_gap_eV": 3.339, "highest_filled_state_shares": {"O": 0.94, "Si": 0.02, "Hf": 0.02, "Y": 0.02}, "lowest_empty_state_shares": {"O": 0.39, "Si": 0.0, "Hf": 0.61, "Y": 0.0}, "threshold_shift_V": 0.809, "largest_force_left_eV_per_angstrom": 0.118, "dopants": {"Y": {"effective_coordination_number": 4.45, "oxygen_bond_angstrom": 2.228, "share_of_its_oxygens_on_Si": 0.53, "share_of_its_oxygens_on_Hf": 0.53}}, "Si_O_Si_bridges": 43, "oxygens_on_one_Si": 10, "O_O_bonds": 0}, "structure_from_the_learned_potentials": {"cell_angstrom": [10.5, 10.5, 28.0], "elements": "O O O Si O Si O Si O O O Si Si O Si O Si O O Si O O O Si Si O O O Si Si O Si O Si O Si O Si O Si O O Si O Si O O O O Si O O O O O O O O O O Si O Si O Si O O O O O Si O O O O O Hf O Hf Hf Hf Hf O O O O Hf O O Hf O O Hf O O Hf O O Hf O O O Hf O O O O Hf O Hf Hf O O O Hf O Hf O Hf O Hf O O Hf O O O O O O O O O O Hf Hf O Hf O Hf O O Hf O O Y Y O Y O O O Y O", "tags": "0001011001011100000101101101110001101010100110110100101011000011010100011111211122112121222222122211211121212212221112121112222121121121221221121111111111", "positions_angstrom": [[5.747, 2.725, 7.762], [1.735, 3.892, 5.793], [0.318, 4.396, 7.94], [6.391, 2.937, 9.243], [6.294, 5.914, 7.622], [5.037, 3.799, 11.853], [2.06, 6.378, 8.83], [0.259, 4.372, 6.312], [9.318, 0.576, 5.531], [8.404, 5.651, 12.133], [5.131, 6.697, 5.526], [10.332, 0.745, 15.23], [0.954, 5.265, 9.249], [2.528, 6.221, 12.878], [8.843, 1.992, 6.192], [10.344, 5.91, 5.909], [7.461, 5.685, 8.724], [9.013, 8.357, 6.171], [1.593, 8.544, 7.895], [6.495, 9.514, 11.979], [6.5, 4.325, 5.571], [5.364, 9.647, 10.826], [0.484, 1.068, 13.771], [5.953, 2.95, 6.173], [2.806, 7.815, 8.741], [6.703, 7.869, 12.251], [3.918, 0.04, 8.758], [1.869, 4.526, 10.401], [9.978, 6.008, 11.814], [3.86, 9.926, 10.302], [9.634, 3.344, 5.702], [9.035, 6.769, 6.373], [1.346, 0.962, 8.564], [2.176, 4.912, 11.981], [5.578, 2.526, 12.656], [6.416, 5.857, 5.992], [9.378, 9.938, 15.333], [2.049, 9.017, 6.413], [7.12, 1.642, 9.86], [10.226, 0.905, 8.595], [7.071, 6.482, 10.068], [4.352, 7.884, 7.865], [3.193, 3.701, 6.521], [10.254, 5.9, 10.202], [6.961, 6.353, 11.678], [0.735, 9.336, 5.555], [3.156, 8.427, 10.161], [5.77, 5.297, 12.142], [9.304, 1.963, 7.761], [5.338, 1.344, 13.798], [8.743, 6.346, 7.946], [9.842, 10.011, 7.868], [10.403, 7.269, 12.67], [4.4, 3.028, 5.608], [7.876, 10.144, 11.404], [3.531, 5.275, 7.002], [5.252, 3.507, 10.262], [3.452, 3.937, 12.254], [7.236, 1.981, 5.856], [2.794, 10.474, 6.52], [9.833, 9.723, 6.268], [7.792, 6.409, 5.418], [8.293, 1.148, 10.908], [8.52, 2.205, 12.087], [3.943, 6.858, 6.628], [9.72, 0.981, 10.118], [7.516, 4.09, 9.041], [0.499, 4.724, 12.485], [2.828, 7.73, 5.815], [3.059, 2.506, 7.643], [2.815, 0.906, 7.873], [6.068, 10.444, 13.249], [2.106, 0.164, 18.538], [3.793, 2.534, 16.793], [9.202, 7.94, 18.941], [9.458, 0.224, 18.311], [0.489, 5.5, 22.152], [1.999, 5.477, 18.484], [9.146, 3.884, 16.801], [0.57, 1.532, 18.369], [2.24, 8.164, 21.047], [7.488, 5.501, 22.152], [3.794, 0.984, 14.049], [5.966, 1.957, 15.139], [7.489, 6.753, 20.568], [7.099, 10.139, 17.459], [9.238, 8.164, 21.05], [5.712, 2.175, 18.826], [7.486, 4.029, 20.764], [5.735, 2.913, 21.054], [0.487, 9.279, 20.764], [9.236, 4.353, 22.579], [7.489, 0.248, 22.158], [7.486, 1.502, 20.576], [2.099, 8.683, 14.916], [0.488, 0.247, 22.158], [5.743, 9.601, 22.579], [2.238, 4.351, 22.581], [2.466, 4.069, 17.083], [2.329, 2.69, 18.946], [7.491, 9.282, 20.76], [5.729, 7.54, 18.712], [7.625, 6.462, 18.373], [7.561, 2.581, 16.931], [5.733, 1.545, 22.53], [7.614, 7.696, 16.818], [2.236, 6.793, 22.519], [0.472, 6.8, 18.499], [5.738, 6.796, 22.522], [3.987, 5.5, 22.15], [5.698, 3.499, 16.442], [3.984, 4.027, 20.762], [9.236, 9.599, 22.582], [9.24, 1.543, 22.53], [2.283, 9.224, 16.942], [9.516, 5.497, 18.094], [5.662, 8.721, 16.771], [2.235, 1.541, 22.532], [8.974, 9.176, 17.111], [5.735, 4.355, 22.576], [3.847, 1.318, 18.399], [4.382, 4.844, 17.711], [4.196, 10.15, 17.201], [2.236, 2.91, 21.056], [0.488, 6.752, 20.566], [3.988, 6.753, 20.566], [2.24, 9.598, 22.577], [5.253, 4.758, 15.071], [9.24, 6.794, 22.524], [5.486, 8.125, 14.998], [2.225, 8.013, 18.871], [0.488, 1.5, 20.575], [9.636, 4.826, 15.124], [3.76, 7.62, 16.832], [9.236, 2.912, 21.055], [3.827, 6.537, 18.498], [3.985, 1.501, 20.574], [5.741, 8.164, 21.047], [7.149, 4.908, 17.322], [3.99, 0.248, 22.157], [3.992, 9.28, 20.763], [9.25, 2.679, 18.926], [7.625, 1.372, 18.436], [0.488, 4.027, 20.764], [0.384, 8.012, 16.868], [9.703, 3.107, 13.536], [4.148, 6.456, 14.616], [2.946, 0.188, 11.345], [0.772, 6.74, 14.588], [9.518, 2.126, 15.488], [0.618, 3.222, 17.152], [2.247, 5.411, 15.613], [2.275, 10.35, 13.315], [0.982, 0.481, 16.396]]}, "structure_after_r2SCAN": {"cell_angstrom": [10.5, 10.5, 28.0], "elements": "O O O Si O Si O Si O O O Si Si O Si O Si O O Si O O O Si Si O O O Si Si O Si O Si O Si O Si O Si O O Si O Si O O O O Si O O O O O O O O O O Si O Si O Si O O O O O Si O O O O O Hf O Hf Hf Hf Hf O O O O Hf O O Hf O O Hf O O Hf O O Hf O O O Hf O O O O Hf O Hf Hf O O O Hf O Hf O Hf O Hf O O Hf O O O O O O O O O O Hf Hf O Hf O Hf O O Hf O O Y Y O Y O O O Y O", "tags": "0001011001011100000101101101110001101010100110110100101011000011010100011111211122112121222222122211211121212212221112121112222121121121221221121111111111", "positions_angstrom": [[5.747, 2.725, 7.762], [1.735, 3.892, 5.793], [0.318, 4.396, 7.94], [6.412, 2.921, 9.226], [6.294, 5.914, 7.622], [5.035, 3.673, 11.828], [2.059, 6.373, 8.865], [0.259, 4.372, 6.312], [9.318, 0.576, 5.531], [8.39, 5.494, 12.062], [5.131, 6.697, 5.526], [10.398, 0.29, 14.997], [0.971, 5.228, 9.22], [2.55, 6.136, 12.67], [8.843, 1.992, 6.192], [10.344, 5.91, 5.909], [7.461, 5.685, 8.724], [9.013, 8.357, 6.171], [1.593, 8.544, 7.895], [6.525, 9.354, 11.842], [6.5, 4.325, 5.571], [5.465, 9.43, 10.619], [0.566, 0.647, 13.555], [5.953, 2.95, 6.173], [2.8, 7.808, 8.74], [6.765, 7.752, 12.214], [3.918, 0.04, 8.758], [1.897, 4.396, 10.295], [9.962, 5.849, 11.784], [3.96, 9.87, 10.245], [9.634, 3.344, 5.702], [9.035, 6.769, 6.373], [1.346, 0.962, 8.564], [2.19, 4.785, 11.856], [5.53, 2.351, 12.564], [6.416, 5.857, 5.992], [9.46, 9.472, 15.075], [2.049, 9.017, 6.413], [7.122, 1.606, 9.829], [10.226, 0.905, 8.595], [7.026, 6.435, 10.068], [4.352, 7.884, 7.865], [3.193, 3.701, 6.521], [10.268, 5.807, 10.188], [6.969, 6.232, 11.666], [0.735, 9.336, 5.555], [3.12, 8.438, 10.164], [5.745, 5.199, 12.168], [9.304, 1.963, 7.761], [5.283, 1.127, 13.656], [8.743, 6.346, 7.946], [9.842, 10.011, 7.868], [10.367, 7.091, 12.67], [4.4, 3.028, 5.608], [7.894, 10.064, 11.343], [3.531, 5.275, 7.002], [5.261, 3.472, 10.238], [3.449, 3.824, 12.23], [7.236, 1.981, 5.856], [2.794, 10.474, 6.52], [9.833, 9.723, 6.268], [7.792, 6.409, 5.418], [8.276, 1.081, 10.874], [8.487, 2.102, 12.088], [3.943, 6.858, 6.628], [9.724, 0.967, 10.118], [7.516, 4.09, 9.041], [0.54, 4.582, 12.406], [2.828, 7.73, 5.815], [3.059, 2.506, 7.643], [2.815, 0.906, 7.873], [5.937, 10.226, 13.073], [2.203, -0.303, 18.298], [3.885, 2.085, 16.566], [9.297, 7.473, 18.684], [9.55, -0.257, 18.054], [0.584, 4.974, 21.899], [2.082, 5.021, 18.169], [9.236, 3.413, 16.605], [0.67, 1.064, 18.102], [2.335, 7.639, 20.794], [7.583, 4.975, 21.899], [3.741, 0.83, 14.0], [6.05, 1.6, 14.974], [7.584, 6.227, 20.315], [7.198, 9.677, 17.196], [9.333, 7.638, 20.797], [5.806, 1.704, 18.597], [7.581, 3.503, 20.511], [5.83, 2.387, 20.801], [0.582, 8.753, 20.511], [9.332, 3.827, 22.326], [7.584, -0.278, 21.905], [7.581, 0.976, 20.323], [2.252, 8.31, 14.737], [0.583, -0.278, 21.905], [5.838, 9.075, 22.326], [2.333, 3.825, 22.329], [2.559, 3.623, 16.774], [2.413, 2.206, 18.704], [7.586, 8.756, 20.508], [5.825, 7.062, 18.488], [7.724, 6.014, 18.133], [7.65, 2.131, 16.738], [5.828, 1.019, 22.278], [7.7, 7.235, 16.569], [2.331, 6.267, 22.267], [0.561, 6.32, 18.248], [5.833, 6.27, 22.269], [4.082, 4.975, 21.897], [5.788, 3.099, 16.266], [4.08, 3.502, 20.509], [9.331, 9.074, 22.329], [9.335, 1.017, 22.278], [2.403, 8.774, 16.741], [9.602, 5.02, 17.9], [5.758, 8.262, 16.528], [2.33, 1.015, 22.28], [9.067, 8.712, 16.852], [5.83, 3.829, 22.323], [3.943, 0.868, 18.146], [4.463, 4.355, 17.534], [4.303, 9.686, 16.984], [2.331, 2.384, 20.804], [0.583, 6.226, 20.314], [4.083, 6.227, 20.314], [2.336, 9.073, 22.324], [5.306, 4.361, 14.912], [9.335, 6.268, 22.271], [5.556, 7.735, 14.747], [2.314, 7.531, 18.63], [0.583, 0.975, 20.322], [9.71, 4.376, 14.957], [3.872, 7.149, 16.591], [9.331, 2.387, 20.803], [3.92, 6.065, 18.247], [4.08, 0.976, 20.322], [5.836, 7.639, 20.795], [7.249, 4.471, 17.092], [4.085, -0.278, 21.904], [4.088, 8.755, 20.511], [9.362, 2.184, 18.679], [7.721, 0.885, 18.187], [0.583, 3.502, 20.512], [0.478, 7.531, 16.609], [9.939, 2.753, 13.395], [4.255, 6.053, 14.315], [3.198, 0.195, 11.349], [0.89, 6.458, 14.439], [9.603, 1.666, 15.295], [0.733, 2.772, 16.907], [2.343, 4.962, 15.314], [2.415, 10.015, 13.174], [1.05, 0.019, 16.165]]}, "run_times": ["melt and quench of 2 cells with the learned potential PET-MAD, 64 runs (154 atoms): 2,004 to 4,438 s each on 4 vCPUs (AMD EPYC, Intel Xeon).", "r²SCAN relaxation, 128 runs (154 atoms): 98 to 738 s each on 16 vCPUs (AMD EPYC, Intel Xeon).", "HSE06 single point, 4 runs (154 atoms): 364 to 607 s each on 16 vCPUs (AMD EPYC)."]}